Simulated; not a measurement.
{"formula": "Ca2Zn2P3", "space_group": "C2/m", "property": "effective masses", "method": {"name": "r²SCAN without spin–orbit coupling or phonons, as the bare bands' conductivity masses, averaged over each edge's carriers at 300 K", "program": "The DFT code and BoltzTraP2 26.3.1", "known_error": "In our tests against HSE06 with spin–orbit coupling, r²SCAN's mean masses were 8% off for the electrons of 12 semiconductors and 13% off for the holes of nine, which were mostly too light."}, "notes": ["A carrier's mass is the harmonic mean over directions.", "The distance to the next band is the least at one k-point, among the states within 0.1 eV of the edge.", "Coordinates of k are in the reciprocal axes of the conventional cell."], "values": {"electron_mass_mₑ": 0.49, "electron_masses_by_direction_mₑ": {"along b": 0.24, "at 8° from the normal to the bc plane": 0.71, "at 8° from c": 2.4}, "electron_density_of_states_mass_mₑ": 1.2, "effective_density_of_conduction_states_at_300_K_per_cm3": 3.5e+19, "conduction_bottom_at": "near k = (0.64, 0, −0.07)", "distance_to_the_next_conduction_band_eV": 0.18, "hole_mass_mₑ": 0.43, "hole_masses_by_direction_mₑ": {"along b": 0.2, "at 5° from the normal to the ab plane": 0.61, "at 5° from a": 4.7}, "hole_density_of_states_mass_mₑ": 1.1, "effective_density_of_valence_states_at_300_K_per_cm3": 2.9e+19, "valence_top_at": "zone-boundary point k = (1, 0, 0)", "distance_to_the_next_valence_band_eV": 0.46}, "structure": {"cell": {"a": 15.193, "b": 4.037, "c": 11.211, "beta": 126.17}, "sites": [["Ca", "4i", 0.1105, 0, 0.4558], ["Ca", "4i", 0.2314, 0, 0.8328], ["Zn", "4i", 0.0904, 0, 0.1544], ["Zn", "4i", 0.4582, 0, 0.1863], ["P", "4i", 0.1159, 0, 0.9626], ["P", "4i", 0.3464, 0, 0.6977], ["P", "4i", 0.4259, 0, 0.3814]], "relaxed_in": "r²SCAN", "starting_structure": "a calculated one, made by putting other elements into a structure from the Materials Project or the Crystallography Open Database and relaxing it with the learned potential PET-OMat"}, "ground_state": {"method": "r²SCAN", "program": "dft", "energy_above_hull_meV_per_atom": 14, "magnetic_order": "none"}, "notes_on_the_results": {"notes": ["The remaining notes are on the crystal's structure and ground state.", "At its size, the gap in r²SCAN is typically 20 to 40% too narrow, by our tests, and can be under half the real one."]}, "run_times": {"this_property": ["r²SCAN single point with band energies, 6 runs (14 atoms, 80 k-points): from 11 s (bands at 58 k-points) to 26 s (bands at 168 k-points) on 16 vCPUs, summing to 1.7 min.", "r²SCAN single point with band energies (14 atoms, 80 k-points, bands at 2 k-points): 13 s on 4 vCPUs (AMD EPYC).", "BoltzTraP2, band interpolation and Boltzmann transport (14 atoms, 3 bands, 586 irreducible k-points): 23 s on 4 vCPUs (Intel Xeon).", "Together these used 30 vCPU-minutes."]}}